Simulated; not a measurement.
{"formula": "AgSbSe2F6", "space_group": "C2/c", "property": "band gap under pressure", "method": {"name": "r²SCAN, from cells of slightly less and more volume with the shape and atoms relaxed, at 0 K", "program": "dft", "known_error": "In our tests of r²SCAN on nine mostly stiff crystals without moments, the gap's dE/d ln V was on average 1.0 eV from the measured one and its dE/dP 7 meV per GPa, though a soft crystal's error per GPa can be many times that."}, "notes": ["The slopes leave out spin–orbit coupling, which can change them.", "The remaining notes are on the crystal's structure and ground state.", "r²SCAN puts Cu's and Ag's filled d levels too high, so such a compound's gap is typically 1 to 2 eV too narrow, and can close."], "caution": "Some of these results are doubtful; see the notes after them.", "values": {"gap_slope_with_pressure_meV_per_GPa": -105, "gap_slope_with_log_volume_eV": 1.62, "least_direct_gap_slope_with_log_volume_eV": 1.63, "hydrostatic_bulk_modulus_GPa": 15.4}, "structure": {"cell": {"a": 21.846, "b": 10.665, "c": 10.721, "beta": 118.8}, "sites": [["Ag", "4e", 0, 0.026, 0.25], ["Ag", "8f", 0.1686, 0.4756, 0.6555], ["Sb", "4c", 0.25, 0.25, 0], ["Sb", "4d", 0.25, 0.25, 0.5], ["Sb", "4e", 0, 0.4749, 0.25], ["Se", "8f", 0.0461, 0.1727, 0.6067], ["Se", "8f", 0.0673, 0.1616, 0.0873], ["Se", "8f", 0.1045, 0.0285, 0.5332], ["F", "4e", 0, 0.2974, 0.25], ["F", "4e", 0, 0.6524, 0.25], ["F", "8f", 0.0519, 0.4764, 0.4518], ["F", "8f", 0.0846, 0.474, 0.2407], ["F", "8f", 0.1653, 0.2874, 0.5024], ["F", "8f", 0.1694, 0.1514, 0.8953], ["F", "8f", 0.1931, 0.3803, 0.0102], ["F", "8f", 0.2056, 0.1182, 0.3692], ["F", "8f", 0.2251, 0.3644, 0.3469], ["F", "8f", 0.2397, 0.3202, 0.8277]], "relaxed_in": "r²SCAN", "starting_structure": "a measured one from the Crystallography Open Database"}, "ground_state": {"method": "r²SCAN", "program": "dft", "energy_above_hull_meV_per_atom": 0, "band_gap_eV": 1.99, "band_gap_with_spin_orbit_eV": 1.98, "magnetic_order": "none"}, "notes_on_the_results": {"notes": ["With 2% less and more volume (steps of 0.02 in ln V), and the shape and atoms relaxed, the pressure changes by +0.34 and −0.28 GPa, which is a bulk modulus of 15.4 GPa. Each 1% of volume changes a by 0.43%, b by 0.40% and c by 0.08%, and the angles too.", "The r²SCAN gap changes by −32 meV when squeezed and by +33 meV when stretched, so dE/d ln V is 1.62 eV and dE/dP is −104.8 meV per GPa.", "The gap stays direct, so the least direct gap has nearly the same slope.", "Its elastic constants didn't settle whether the structure is mechanically stable, and these results are for it with its symmetry kept."]}, "run_times": {"this_property": ["r²SCAN relaxation in a fixed cell, 9 runs (60 atoms, 36 k-points): from 44 s (3 steps) to 4.8 min (8 steps) on 16 vCPUs, summing to 20 min.", "r²SCAN single point with band energies, 3 runs (60 atoms, bands at 15 k-points): from 38 s (16 k-points) to 82 s (12 k-points) on 16 vCPUs (Intel Xeon), summing to 2.7 min.", "Together these used 6.0 vCPU-hours."]}}